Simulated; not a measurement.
{"formula": "Nb3Ru4Sn", "space_group": "Pmma", "property": "plasma frequency and Fermi velocity", "method": {"name": "r²SCAN", "program": "The DFT code and BoltzTraP2 26.3.1", "known_error": "In our tests on 28 metals, its plasma frequencies missed the measured ones by 13% in the median and were mostly too high, most of all in the magnets Fe and FeSn, at 1.7 and 2.6 times the measured."}, "notes": ["BoltzTraP2 interpolated the bands from 928 irreducible k-points. The sums over the Fermi surface are at 300 K, without spin–orbit coupling. The plasma frequency is Drude's, unscreened. All electrons are taken to have one mean free path λ, which isn't calculated. Correlations that make electrons heavier are left out.", "These are the figures of the magnetic order that is given, and can change much with that order."], "caution": "The crystal's structure or ground state is in some doubt; see the notes after the results.", "values": {"plasma_frequency_eV": 2.88, "rms_fermi_velocity_1e5_m_per_s": 2.46, "resistivity_times_mean_free_path_1e-16_ohm_m2": 16.2, "lowest_plasma_frequency_eV": 2.68, "highest_plasma_frequency_eV": 3.02, "resistivity_times_mean_free_path_along_best_axis_1e-16_ohm_m2": 15.5, "resistivity_times_mean_free_path_along_worst_axis_1e-16_ohm_m2": 17.2, "spin_polarisation_of_current_percent": 5}, "structure": {"cell": {"a": 9.035, "b": 6.149, "c": 4.586}, "sites": [["Nb", "2a", 0, 0, 0], ["Nb", "2e", 0.25, 0, 0.4571], ["Nb", "2f", 0.25, 0.5, 0.4577], ["Ru", "4h", 0, 0.2447, 0.5], ["Ru", "4k", 0.25, 0.2496, 0.9393], ["Sn", "2b", 0, 0.5, 0]], "relaxed_in": "r²SCAN", "starting_structure": "a calculated one from the Alexandria database"}, "ground_state": {"method": "r²SCAN", "program": "dft", "energy_above_hull_meV_per_atom": 81, "magnetic_order": "ferromagnetic", "kind_of_order_is_decided_in_this_method": false}, "notes_on_the_results": {"notes": ["The plasma frequency is 3.02 eV along b, 2.91 along a and 2.68 along c, with a root mean square of 2.88.", "The resistivity times λ is 15.5 × 10⁻¹⁶ Ω m² along a, 16.0 along b and 17.2 along c, with a harmonic mean of 16.2.", "The mean plasma frequency is 2.08 eV for the majority spin and 1.98 eV for the minority spin, which add in squares. In these sums the two spins have 0.47 and 0.36 states per eV and atom, with root-mean-square velocities of 2.37 and 2.57 × 10⁵ m/s. With one relaxation time, the current's spin polarisation is 5%, in favour of the majority spin.", "The remaining notes are on the crystal's structure and ground state.", "Started from a learned potential's guess instead, DFT relaxes the crystal into another form, with space group P4/mmm and 15.88 Å³ per atom, which is 18 meV per atom lower, and which the energy above the hull doesn't count.", "The magnetic order is undecided, since the lowest states are too close to rank with confidence. DFT often gives a metal weak moments that the real one lacks, so this one's may not be real."]}, "run_times": {"this_property": ["r²SCAN single point with band energies, 9 runs (16 atoms, 336 k-points, spin-polarised): from 63 s (bands at 150 k-points) to 3.0 min (bands at 320 k-points) on 16 vCPUs, summing to 15 min.", "BoltzTraP2, band interpolation and Boltzmann transport, 4 runs (16 atoms): from 5 s (18 bands, 64 irreducible k-points) to 11 s (19 bands, 928 irreducible k-points) on 4 vCPUs (AMD EPYC), summing to 29 s.", "Together these used 4.0 vCPU-hours."]}}